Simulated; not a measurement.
{"material": "amorphous In₄₁Sn₄₀Ga₁₉ oxide", "nominal_atomic_percent": {"Ga": 7.04, "In": 15.19, "O": 62.96, "Sn": 14.81}, "how_its_cells_were_made": "The learned potential PET-MAD-S 1.6 cooled 6 melts of about 99 atoms (starting temperature 3400 to 4100 K) at 74 to 91 K/ps, with its pressure corrected to DFT's, to 45% of their starting temperature, and then to 300 K in a few ps. VASP, in r²SCAN+rVV10 without spin, then relaxed each glass's atoms and volume at 0 K. Springs kept the hot anions from pairing. So fast a quench leaves more disorder than a real glass has, and the composition may really crystallise or unmix.", "cell": "Number 6 of 6. One cell's values scatter about the glass's.", "atoms_in_the_cell": {"Ga": 7, "In": 15, "O": 61, "Sn": 14}, "structure": {"method": "A learned potential's quench, last relaxed in r²SCAN+rVV10 by our DFT code.", "cubic_cell_side_angstrom": 10.748, "positions_angstrom": {"Ga": [[3.05, 2.05, 10.63], [1.64, 10.06, 0.48], [3.29, 4.04, 1.87], [9.86, 4.47, 7.53], [10.71, 2.4, 10.11], [6.22, 2.58, 0.64], [8.86, 10.31, 8.77]], "In": [[8.89, 8.6, 2.31], [0.89, 6.54, 1.77], [0.86, 1.38, 2.91], [7.41, 3.73, 5.86], [1.6, 2.46, 7.57], [8.7, 6.78, 5.2], [1.37, 6.39, 6.52], [5.96, 8.37, 4.16], [4.12, 7.55, 0.62], [5.1, 3.11, 8.24], [3.89, 3.48, 4.83], [8.89, 3.7, 2.54], [3.78, 10.35, 2.53], [0.9, 9.81, 7.84], [3.3, 6.87, 3.85]], "O": [[10.65, 6.04, 5.03], [2.17, 10.72, 3.96], [10.67, 6.21, 7.96], [2.25, 3.78, 0.26], [2.7, 8.82, 1.44], [1.05, 8.48, 6.25], [2.93, 2.06, 5.94], [4.74, 4.38, 3.17], [10.07, 8.9, 8.91], [3.11, 3.75, 8.32], [10.21, 2.74, 4.09], [1.52, 1.54, 9.61], [4.96, 6.53, 5.14], [1.47, 7.74, 3.48], [0.1, 3.8, 9.01], [6.4, 3.55, 9.82], [7.07, 4.91, 1.21], [8.43, 5.35, 6.66], [0.24, 0.92, 7.14], [8.43, 10.73, 2.73], [4.99, 7.2, 2.58], [0.11, 10.46, 1.49], [0.66, 3.95, 6.41], [8.6, 10.53, 6.93], [5.25, 0.42, 6.99], [2.13, 9.61, 9.51], [2.8, 5.85, 2.02], [10.04, 2.37, 1.16], [9.52, 0.95, 9.76], [5.89, 5.48, 8.18], [7.73, 1.86, 4.91], [6.74, 10.11, 4.87], [8.9, 2.82, 7.08], [7.52, 7.25, 3.3], [4.32, 5.74, 10.41], [2.16, 3.15, 3.24], [1.29, 6.52, 10.34], [10.48, 0.26, 4.46], [4.56, 9.61, 10.44], [8.43, 9.42, 0.42], [10.0, 7.44, 0.96], [7.1, 9.79, 8.88], [3.05, 6.48, 7.8], [7.7, 4.76, 4.01], [2.75, 10.43, 7.1], [10.61, 4.89, 2.55], [6.24, 7.55, 0.1], [4.44, 2.7, 1.06], [6.98, 0.9, 0.2], [7.2, 2.44, 2.25], [4.26, 1.43, 9.31], [9.6, 8.46, 4.23], [2.52, 0.82, 1.27], [4.06, 9.17, 4.5], [5.43, 3.5, 6.26], [2.51, 5.23, 4.98], [6.97, 7.83, 6.22], [4.74, 1.22, 3.91], [5.84, 9.99, 2.19], [8.51, 5.88, 9.62], [4.96, 8.7, 7.69]], "Sn": [[6.6, 5.65, 10.08], [2.57, 5.22, 9.53], [6.28, 5.62, 2.86], [5.01, 6.82, 7.1], [0.71, 4.33, 4.35], [8.95, 0.61, 0.93], [3.75, 0.27, 5.48], [4.0, 10.28, 8.64], [6.75, 0.83, 3.48], [9.49, 1.33, 5.83], [10.09, 7.02, 9.7], [6.71, 9.74, 6.86], [6.47, 9.63, 0.11], [0.68, 9.25, 4.47]]}}, "density": {"method": "The volume that VASP's r²SCAN+rVV10 gave after the learned potential's quench.", "known_error": "It was 4% from the measured density (root mean square) in 45 oxide glasses and dense films.", "g_per_cm3": 6.48}, "thermal_conductivity": {"method": "Calculated by the harmonic theory of Allen and Feldman, in r²SCAN+rVV10 without spin, by our plane-wave PAW DFT code. That relaxed the cell's atoms again at its volume, to 0.003 eV/Å, and found its force constants by perturbation theory, at 500 eV and Γ. They were interpolated to 4×4×4 wavevectors, with the long-ranged forces of the Born charges. A mode's diffusivity sums its couplings to the others by the heat flux, and we gave that sum's delta function a Gaussian's standard deviation of 1.1 meV, which is four spacings of the lower half of the modes. The modes have Bose–Einstein statistics, and the structure is frozen at every temperature. Anharmonicity, the long free paths of sound waves, any electrons' heat and a film's interfaces are left out.", "known_error": "It usually reads low, and it failed its check on films. For about 55 bulk oxide glasses at room temperature, it gave a median 0.8 of the measured value, and 0.65 to 1.1 for eight in ten. About a quarter of those were measured as diffusivities, which we multiplied by our own heat capacities. For 19 oxide and nitride films the median was 0.8 too, but that range was 0.5 to 1.6, and it predicted the changes between one laboratory's films no better than assuming none. In–Zn and In–Ga–Zn oxides read 0.45 to 0.75, and no oxide of Hf or Zr could be checked. Other temperatures are nearly unchecked, and the cold values can be much lower still, as Si₃N₄'s was at 100 K.", "at_300_k_w_per_m_k": 0.804, "along_x_y_and_z_at_300_k_w_per_m_k": [0.825, 0.777, 0.811], "by_temperature_w_per_m_k": {"100 K": 0.449, "150 K": 0.591, "200 K": 0.689, "250 K": 0.757, "300 K": 0.804, "400 K": 0.863, "500 K": 0.895, "600 K": 0.914}}, "dielectric_response": {"method": "Perturbation theory in r²SCAN+rVV10 by our DFT code, on a shifted 2×2×2 mesh, with the ions' part from the harmonic modes at Γ. One soft mode can dominate that part in a cell.", "known_error": "These weren't themselves checked against measurements. In 356 oxide cells both constants were a median 2% above those of a method in VASP, whose static constant erred by about 25% against measured oxides. That one was 1.6 to 1.8 times too high for five of nine films with much La or Zr, and only 0.4 to 0.6 of the four highest measured constants, those of Nb₂O₅, SrTa₂O₆, LaLuO₃ and a bismuth borate.", "electronic_dielectric_constant": 4.25, "static_dielectric_constant": 15.5, "mean_born_charges_e": {"Ga": 3.03, "In": 3.29, "O": -2.09, "Sn": 4.05}}, "run_times": ["r²SCAN+rVV10 relaxation, perturbation theory with a field and Allen–Feldman sums in our DFT code (97 atoms): 628 s on 16 vCPUs (AMD EPYC)."]}